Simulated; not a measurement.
{"formula": "Co3Al2Si3O12", "space_group": "Ia-3d", "property": "the elastic constants, and the bulk, shear and Young's moduli", "method": {"name": "small strains, starting from the crystal as relaxed in RPBE", "program": "our DFT code", "run_in": "RPBE", "as_run": ["Our DFT code strained the relaxed crystal, in RPBE."], "in_general": "The cell is strained slightly along each independent direction, its atoms are relaxed, and the elastic constants are read from the stresses, in the ground state's own method and magnetic order. The moduli are Hill's means for a dense polycrystal at 0 K. They say how a perfect crystal gives at first, and nothing of when it yields or breaks. Our DFT code, VASP or ABINIT gives the forces and stresses, and our own scripts fit the constants to them. Outside our DFT code they also relax the atoms, and they correct VASP's stress for its cutoff."}, "notes": ["Our DFT code strained the relaxed crystal, in RPBE."], "caution": "Some of these results are doubtful; see the notes after them.", "structure": {"cell": {"a": 11.673}, "sites": [["Co", "24c", 0.125, 0, 0.25], ["Al", "16a", 0, 0, 0], ["Si", "24d", 0.375, 0, 0.25], ["O", "96h", 0.0337, 0.0501, 0.653]], "relaxed_in": "RPBE", "starting_structure": "a measured one from the Crystallography Open Database"}, "values": {"bulk_modulus_in_GPa": null, "shear_modulus_in_GPa": null, "Young's_modulus_in_GPa": null}, "notes_on_the_results": {"notes": ["Stiffness: a strain of about 1% moves atoms by up to 0.15 Å, too far for the stresses to be taken as linear in it, so there are no reliable elastic constants. The crystal is very soft along that motion, or unstable. Atoms of the site Co move furthest, one of them roughly along [011], under the strain ε₂ = +1%, ε₅ = −1.5%.", "A linear fit to the stresses all the same gives, in GPa, C₁₁ = 217, C₁₂ = 76.9, C₄₄ = 66.6 (atoms relaxed under strains of about 1%). Hill's mean of those gives a bulk modulus of 123 GPa and a shear modulus of 67.9 GPa. These numbers may be far off, and don't count as results."]}, "run_times": {"this_calculation": ["Our DFT code, RPBE relaxation in a fixed cell for the elastic constants, 3 runs (80 atoms, 3×3×3 k-mesh, spin-polarised): from 75 s (3 steps) to 3.8 min (7 steps) on 16 vCPUs, summing to 7.2 min."]}}